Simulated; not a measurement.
{"formula": "Sr6BiAs2I3", "space_group": "C2/m", "property": "relaxed structure and formation energy", "method": {"name": "r²SCAN+rVV10", "program": "our DFT code"}, "notes": ["A learned potential took the relaxation's first steps, and DFT finished it. No distortion of lower symmetry was looked for, except any that an order of spins or orbitals brings, so the crystal may be unstable against one.", "The values with spin–orbit coupling rest on a further run, with no atom moved. All the others leave it out. In our tests on six compounds, our DFT code and VASP differed by 0.01 eV per atom on average in the coupling's effect on the formation energy.", "The hull is built from a list of measured and predicted phases of these elements, in the same method. Most of those were relaxed by a learned potential and then loosely by DFT, which in a few left the potential's cell as it was.", "Without spin–orbit coupling, which lowers free atoms of Tl, Pb, Bi and Po, the cohesive energy is too high.", "A label such as Sr1 counts that element's sites, in the structure's order.", "Our list of phases has no other structure of this formula, so none was compared.", "Without spin–orbit coupling, the gap in r²SCAN+rVV10 of a compound of Pb, Bi or Po can be far wider than the real one, as it is in PbTe and Bi₂Te₃.", "With spin–orbit coupling a gap in r²SCAN+rVV10 is usually too narrow, so it needn't be nearer the real one than the gap without."], "values": {"formation_energy_eV_per_atom": -1.622, "energy_above_hull_meV_per_atom": 11, "cohesive_energy_eV_per_atom": 3.68, "band_gap_eV": 1.55, "gap_is_direct": false, "least_direct_gap_eV": 1.63, "density_g_per_cm3": 4.73, "volume_Å3_per_atom": 37.05, "magnetic_order": "none", "formation_energy_with_spin_orbit_eV_per_atom": -1.611, "band_gap_with_spin_orbit_eV": 1.26, "least_direct_gap_with_spin_orbit_eV": 1.37, "dimensions_of_bonding": 3, "is_polar": false, "nearest_neighbours_Å": {"Sr–As": 3.09, "Sr–Bi": 3.25, "Sr–I": 3.46}, "neighbours": {"Sr1": "2 As at 3.09 Å, 1 Bi at 3.25 Å and 3 I (1 at 3.46 and 2 at 3.59 Å)", "Sr2": "2 As at 3.09 Å, 1 Bi at 3.25 Å and 3 I (1 at 3.47, 1 at 3.60 and 1 at 3.61 Å)", "Bi": "6 Sr at 3.25 Å [octahedron, angles 82 to 98°]", "As": "6 Sr at 3.09 Å", "I1": "6 Sr (2 at 3.46 and 4 at 3.60 Å)", "I2": "6 Sr (2 at 3.47, 2 at 3.59 and 2 at 3.61 Å)"}, "lowest_mixture_of_other_formulas": [{"formula": "Sr2AsI", "space_group": "R-3m", "share_of_atoms": 0.667, "formation_energy_eV_per_atom": -1.707, "structure_is_by_analogy": true}, {"formula": "Sr2BiI", "space_group": "C2/c", "share_of_atoms": 0.333, "formation_energy_eV_per_atom": -1.484, "structure_is_from": "Alexandria"}], "energy_above_that_mixture_meV_per_atom": 11}, "structure": {"cell": {"a": 8.118, "b": 14.057, "c": 8.25, "beta": 109.16}, "sites": [["Sr", "4i", 0.2811, 0, 0.7955], ["Sr", "8j", 0.2429, 0.1747, 0.2046], ["Bi", "2a", 0, 0, 0], ["As", "4g", 0, 0.3334, 0], ["I", "2d", 0, 0.5, 0.5], ["I", "4h", 0, 0.1651, 0.5]], "relaxed_in": "r²SCAN+rVV10", "before_relaxation": {"source": "a calculated one from the Alexandria database", "space_group": "C2/m", "cell": {"a": 8.19, "b": 14.188, "c": 8.395, "beta": 108.95}, "sites": [["Sr", "4i", 0.2827, 0, 0.7973], ["Sr", "8j", 0.2424, 0.1751, 0.2026], ["Bi", "2a", 0, 0, 0], ["As", "4g", 0, 0.3334, 0], ["I", "2d", 0, 0.5, 0.5], ["I", "4h", 0, 0.1662, 0.5]]}}, "notes_on_the_results": {"notes": ["Through its 2 As and 3 I, each Sr shares edges with 8 Sr, and corners with 9 Sr (Sr–As/I–Sr 86 to 180°). That count leaves out Bi.", "The formation energy is relative to fcc Sr (ferromagnetic in r²SCAN+rVV10, unlike the real metal; the moments lower that metal by about 8 meV per Sr atom), rhombohedral Bi, grey As and solid I₂.", "No moments survive from a start with parallel spins.", "The band gap is indirect, from Γ to the zone-boundary point k = (0.5, 0.5, −0.5). The least direct gap lies at the zone-boundary point k = (0, 1, 0). Here k is in the reciprocal axes of the conventional cell."], "on_the_method": {"known_error": "On compounds with a large volume per atom in our tests, it missed measured formation enthalpies by 0.06 eV per atom and volumes by 1.7% on average. Its competing phases and elements may have used any of our builds. Put on one zero, their energies agreed within 0.13 meV per atom in nine of ten, but about one magnetic run in fifty ended in another state."}}, "run_times": {"relaxation_and_ground_state": ["The learned potential PET-MAD, first guess at the structure, which DFT may not use (12 atoms): 12 s on 4 vCPUs (AMD EPYC).", "Our DFT code, r²SCAN+rVV10 single point, 2 runs (12 atoms): 14 s (16 k-points) and 28 s (3×3×3 k-mesh, spin-polarised) on 4 vCPUs (Intel Xeon).", "Our DFT code, r²SCAN+rVV10 relaxation, 2 runs (12 atoms): 15 s (100 k-points, 2 steps) and 19 s (3×3×3 k-mesh, 5 steps) on 16 vCPUs (Intel Xeon).", "Our DFT code, r²SCAN+rVV10 single point with band energies, 2 runs (12 atoms, 3×3×3 k-mesh): 8 s (bands at 57 k-points) and 24 s (bands at 75 k-points) on 16 vCPUs.", "Our DFT code, r²SCAN+rVV10 single point with band energies (12 atoms, 3×3×3 k-mesh, bands at 17 k-points): 28 s on 4 vCPUs (Intel Xeon).", "Our DFT code, r²SCAN+rVV10+SOC single point with band energies, 2 runs (12 atoms, 16 k-points): 16 s (bands at 11 k-points) and 21 s (with a search for the band edges over many further k-points) on 16 vCPUs (Intel Xeon).", "Together these used 33 vCPU-minutes."]}}